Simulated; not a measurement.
{"material": "β-AlIn₀.₂₅Ga₀.₇₅O₃/β-AlIn₀.₅Ga₀.₅O₃ on β-AlIn₀.₂₅Ga₀.₇₅O₃(001)", "family": "junctions of β-Ga₂O₃'s alloys", "design": {"substrate": "beta-AlIn0.25Ga0.75O3", "face": "001", "first": "beta-AlIn0.25Ga0.75O3", "second": "beta-AlIn0.5Ga0.5O3"}, "junction": "β-AlIn₀.₂₅Ga₀.₇₅O₃/β-AlIn₀.₅Ga₀.₅O₃ on β-AlIn₀.₂₅Ga₀.₇₅O₃(001)", "structure": "β-gallia", "substrate": "β-AlIn₀.₂₅Ga₀.₇₅O₃", "face": "(001)", "method": {"program": "dft", "version": "0.2.0 for most permittivities and relaxations of superlattices", "settings": "PAW at 520 eV. Each layer is relaxed in r²SCAN as a strained bulk crystal. Its band edges are those of a dielectric-dependent hybrid, which is PBE0 with its share of exact exchange set once to the inverse of the layer's electronic permittivity in r²SCAN. r²SCAN adds the shifts from a finer k-mesh and from spin–orbit coupling. The potentials at the atoms of an r²SCAN superlattice line up the two layers, whose middles are held while the interfaces relax, and the barriers are the mean of its two interfaces'."}, "check_against_measurements": {"summary": "The barrier for electrons was compared with 10 measured junctions of β-(Al,Ga)₂O₃ on β-Ga₂O₃ (Bhuiyan et al., 2020, 2021 and 2023; Wakabayashi et al., 2018), each a valence offset from photoemission plus measured gaps, with up to 52% Al, which was rounded to eighths. Its mean error was 0.07 eV in a value and 0.12 eV in a change between two junctions, but nine of the ten come from one laboratory and are uncertain by 0.15 to 0.2 eV, and four are on (100), which isn't offered here since its calculated value depends by up to 0.2 eV on where the alloy's cell is cut. The barrier for holes, on which the type of alignment rests, failed its check, and the face's effect, alloys with In or more Al, other substrates and the gaps are unchecked.", "properties": {"barrier for electrons": {"bar": "met", "least_change_taken_as_resolved": "0.2 eV"}}, "failed": {"barrier for holes": "an error in a change of 0.133 eV, against a bar of 0.06 and 0.125 for predicting no change"}}, "warnings": "An alloy is one small ordered cell, the interfaces are undoped, and the atoms don't vibrate. Whether a layer could be grown, or would relax its strain, separate or take another structure, is untested.", "definitions": "The barrier for electrons is the second layer's conduction edge less the first's, and that for holes is the first's valence edge less the second's. Of the four methods, the last is the result, and the only one that the check against measurements speaks of. The substrate only sets the lattice in the plane. Strain is positive under tension, against a lattice that in an alloy is interpolated linearly between calculated ones.", "barriers_from_the_first_layer_into_the_second_eV": {"r²SCAN": {"electrons": -0.335, "holes": -0.174}, "HSE06": {"electrons": -0.358, "holes": -0.199}, "dielectric-dependent hybrid": {"electrons": -0.381, "holes": -0.228}, "that hybrid with spin–orbit coupling": {"electrons": -0.381, "holes": -0.227}}, "calculated_alignment": "straddling (type I)", "layers": [{"material": "β-AlIn₀.₂₅Ga₀.₇₅O₃", "is_an_ordered_model_of_an_alloy": true, "strains_along_the_cell_vectors_in_the_plane_percent": [0.0, 0.0], "principal_strains_in_the_plane_percent": [0.0, 0.0], "strain_along_the_growth_percent": 0.26, "mean_bonds_A": {"In–O": 2.13, "Al–O": 1.952, "Ga–O in tetrahedra": 1.84, "Al–O in tetrahedra": 1.796}, "electronic_permittivity_r2scan": 3.4, "share_of_exact_exchange": 0.294, "orbitals_of_the_edges_r2scan": {"valence": {"O 2p": 0.98, "Al 3p": 0.007}, "conduction": {"O 2s": 0.286, "O 2p": 0.091, "In 5s": 0.165, "Al 3s": 0.138, "Al 3p": 0.008, "Ga 4s": 0.297, "Ga 4p": 0.012}}, "gap_eV": {"r²SCAN": 3.461, "HSE06": 4.567, "dielectric-dependent hybrid": 5.752, "that hybrid with spin–orbit coupling": 5.753}, "structure_before_relaxing_A": {"symbols": ["O", "O", "O", "O", "O", "O", "O", "O", "O", "O", "O", "O", "In", "Al", "Al", "Al", "Ga", "Ga", "Al", "Ga"], "cell": [[12.213, 0.0, 0.0], [0.0, 3.021, 0.0], [-1.3407, 0.0, 5.608994]], "positions": [[1.867668, 0.0, 0.616989], [7.974168, 1.5105, 0.616989], [5.713088, 0.0, 1.441511], [11.819588, 1.5105, 1.441511], [9.514265, 0.0, 2.45113], [3.407765, 1.5105, 2.45113], [1.358035, 0.0, 3.157864], [7.464535, 1.5105, 3.157864], [5.159212, 0.0, 4.167482], [-0.947288, 1.5105, 4.167482], [9.004632, 0.0, 4.992005], [2.898132, 1.5105, 4.992005], [7.6396, 0.0, 1.761224], [1.5331, 1.5105, 1.761224], [3.2327, 0.0, 3.84777], [9.3392, 1.5105, 3.84777], [10.838986, 0.0, 1.149844], [4.732486, 1.5105, 1.149844], [0.033313, 0.0, 4.45915], [6.139813, 1.5105, 4.45915]]}, "structure_after_relaxing_A": {"symbols": ["O", "O", "O", "O", "O", "O", "O", "O", "O", "O", "O", "O", "In", "Al", "Al", "Al", "Ga", "Ga", "Al", "Ga"], "cell": [[12.213, 0.0, 0.0], [0.0, 3.021, 0.0], [-1.361037, 0.0, 5.623855]], "positions": [[1.814339, 0.0, 0.631163], [8.049692, 1.5105, 0.45228], [5.5299, 0.0, 1.360601], [11.905723, 1.5105, 1.499778], [9.663769, 0.0, 2.595006], [3.273381, 1.5105, 2.434654], [1.315947, 0.0, 3.191006], [7.547454, 1.5105, 3.334415], [5.007319, 0.0, 4.082457], [-0.859275, 1.5105, 4.254388], [9.188785, 0.0, 5.036431], [2.840918, 1.5105, 4.886369], [7.609742, 0.0, 1.796691], [1.491339, 1.5105, 1.782598], [3.136424, 0.0, 3.781387], [9.48557, 1.5105, 3.948454], [10.915428, 0.0, 1.206743], [4.534145, 1.5105, 1.057002], [0.049963, 0.0, 4.508423], [6.019066, 1.5105, 4.398702]]}}, {"material": "β-AlIn₀.₅Ga₀.₅O₃", "is_an_ordered_model_of_an_alloy": true, "strains_along_the_cell_vectors_in_the_plane_percent": [-1.47, -1.53], "principal_strains_in_the_plane_percent": [-1.53, -1.47], "strain_along_the_growth_percent": 1.42, "mean_bonds_A": {"In–O": 2.126, "Al–O": 1.964, "Al–O in tetrahedra": 1.786, "Ga–O in tetrahedra": 1.826}, "electronic_permittivity_r2scan": 3.44, "share_of_exact_exchange": 0.291, "orbitals_of_the_edges_r2scan": {"valence": {"O 2s": 0.005, "O 2p": 0.97, "Al 3p": 0.017}, "conduction": {"O 2s": 0.266, "O 2p": 0.133, "In 5s": 0.241, "In 5p": 0.023, "Al 3s": 0.101, "Al 3p": 0.009, "Ga 4s": 0.223}}, "gap_eV": {"r²SCAN": 2.952, "HSE06": 4.011, "dielectric-dependent hybrid": 5.143, "that hybrid with spin–orbit coupling": 5.145}, "structure_before_relaxing_A": {"symbols": ["O", "O", "O", "O", "O", "O", "O", "O", "O", "O", "O", "O", "In", "Al", "In", "Al", "Al", "Ga", "Al", "Ga"], "cell": [[12.213, 0.0, 0.0], [0.0, 3.021, 0.0], [-1.316621, 0.0, 5.722503]], "positions": [[1.870317, 0.0, 0.629475], [7.976817, 1.5105, 0.629475], [5.719276, 0.0, 1.470683], [11.825776, 1.5105, 1.470683], [9.524788, 0.0, 2.500734], [3.418288, 1.5105, 2.500734], [1.371591, 0.0, 3.221769], [7.478091, 1.5105, 3.221769], [5.177102, 0.0, 4.25182], [-0.929398, 1.5105, 4.25182], [9.026062, 0.0, 5.093028], [2.919562, 1.5105, 5.093028], [7.647161, 0.0, 1.796866], [1.540661, 1.5105, 1.796866], [3.249218, 0.0, 3.925637], [9.355718, 1.5105, 3.925637], [10.843923, 0.0, 1.173113], [4.737423, 1.5105, 1.173113], [0.052456, 0.0, 4.54939], [6.158956, 1.5105, 4.54939]]}, "structure_after_relaxing_A": {"symbols": ["O", "O", "O", "O", "O", "O", "O", "O", "O", "O", "O", "O", "In", "Al", "In", "Al", "Al", "Ga", "Al", "Ga"], "cell": [[12.213, 0.0, 0.0], [0.0, 3.021, 0.0], [-1.276283, 0.0, 5.751469]], "positions": [[1.664557, 0.0, 0.567802], [8.163703, 1.5105, 0.583208], [5.623312, 0.0, 1.462037], [11.768033, 1.5105, 1.432169], [9.764423, 0.0, 2.62952], [3.234717, 1.5105, 2.292203], [1.172294, 0.0, 3.121949], [7.702, 1.5105, 3.459267], [5.313406, 0.0, 4.289432], [-0.831315, 1.5105, 4.3193], [9.27216, 0.0, 5.183667], [2.773015, 1.5105, 5.168261], [7.713494, 0.0, 1.928755], [1.368842, 1.5105, 1.696028], [3.223223, 0.0, 3.822715], [9.567876, 1.5105, 4.055441], [10.892182, 0.0, 1.194523], [4.640813, 1.5105, 1.109479], [0.044535, 0.0, 4.556946], [6.295904, 1.5105, 4.64199]]}}], "superlattice": {"thicknesses_A": {"β-AlIn₀.₂₅Ga₀.₇₅O₃": 14.1, "β-AlIn₀.₅Ga₀.₅O₃": 14.4}, "atoms_held": [1, 4, 7, 10, 13, 16, 19, 21, 23, 25, 26, 28, 31, 34, 37, 39, 41, 44, 46, 48, 51, 53, 54, 56, 58, 60, 63, 66, 69, 72, 75, 78, 80, 82, 85, 88, 91, 93, 95, 98], "structure_before_relaxing_A": {"symbols": ["O", "O", "O", "O", "O", "O", "O", "O", "O", "O", "O", "O", "O", "O", "O", "O", "O", "O", "O", "O", "O", "O", "O", "O", "O", "O", "O", "O", "O", "O", "In", "In", "In", "Al", "Al", "Al", "Al", "Al", "Al", "Al", "Ga", "Ga", "Ga", "Ga", "Ga", "Ga", "Al", "Al", "Ga", "Ga", "O", "O", "O", "O", "O", "O", "O", "O", "O", "O", "O", "O", "O", "O", "O", "O", "O", "O", "O", "O", "O", "O", "O", "O", "O", "O", "O", "O", "O", "O", "In", "In", "Al", "Al", "In", "In", "In", "Al", "Al", "Al", "Al", "Al", "Ga", "Ga", "Al", "Al", "Al", "Ga", "Ga", "Ga"], "cell": [[12.213, 0.0, 0.0], [0.0, 3.021, 0.0], [5.6197, 0.0, 28.43831]], "positions": [[1.814339, 0.0, 0.631163], [12.666302, 0.0, 6.255018], [11.305265, 0.0, 11.878873], [8.049692, 1.5105, 0.45228], [6.688655, 1.5105, 6.076135], [5.327618, 1.5105, 11.69999], [5.5299, 0.0, 1.360601], [4.168863, 0.0, 6.984456], [2.807826, 0.0, 12.608311], [11.905723, 1.5105, 1.499778], [10.544686, 1.5105, 7.123633], [9.183649, 1.5105, 12.747488], [9.663769, 0.0, 2.595006], [8.302732, 0.0, 8.218861], [6.941695, 0.0, 13.842716], [3.273381, 1.5105, 2.434654], [1.912344, 1.5105, 8.058509], [12.764307, 1.5105, 13.682364], [1.315947, 0.0, 3.191006], [12.16791, 0.0, 8.814861], [7.547454, 1.5105, 3.334415], [6.186417, 1.5105, 8.95827], [5.007319, 0.0, 4.082457], [3.646282, 0.0, 9.706312], [11.353725, 1.5105, 4.254388], [9.992688, 1.5105, 9.878243], [9.188785, 0.0, 5.036431], [7.827748, 0.0, 10.660286], [2.840918, 1.5105, 4.886369], [13.692881, 1.5105, 10.510224], [7.609742, 0.0, 1.796691], [6.248705, 0.0, 7.420546], [4.887668, 0.0, 13.044401], [1.491339, 1.5105, 1.782598], [12.343302, 1.5105, 7.406453], [10.982265, 1.5105, 13.030308], [3.136424, 0.0, 3.781387], [13.988387, 0.0, 9.405242], [9.48557, 1.5105, 3.948454], [8.124533, 1.5105, 9.572309], [10.915428, 0.0, 1.206743], [9.554391, 0.0, 6.830598], [8.193354, 0.0, 12.454453], [4.534145, 1.5105, 1.057002], [3.173108, 1.5105, 6.680857], [14.025071, 1.5105, 12.304712], [12.262963, 0.0, 4.508423], [10.901926, 0.0, 10.132278], [6.019066, 1.5105, 4.398702], [4.658029, 1.5105, 10.022557], [9.836823, 0.0, 17.503174], [8.56054, 0.0, 23.254643], [4.122969, 1.5105, 17.51858], [15.059686, 1.5105, 23.270049], [13.795578, 0.0, 18.397409], [12.519295, 0.0, 24.148878], [7.727299, 1.5105, 18.367541], [6.451016, 1.5105, 24.11901], [5.723689, 0.0, 19.564892], [16.660406, 0.0, 25.316361], [11.406983, 1.5105, 19.227575], [10.1307, 1.5105, 24.979044], [10.620843, 0.0, 14.305852], [9.34456, 0.0, 20.057321], [8.068277, 0.0, 25.80879], [4.937549, 1.5105, 14.64317], [15.874266, 1.5105, 20.394639], [14.597983, 1.5105, 26.146108], [14.761955, 0.0, 15.473335], [13.485672, 0.0, 21.224804], [12.209389, 0.0, 26.976273], [8.617234, 1.5105, 15.503203], [7.340951, 1.5105, 21.254672], [6.064668, 1.5105, 27.006141], [6.507709, 0.0, 16.36757], [5.231426, 0.0, 22.119039], [16.168143, 0.0, 27.870508], [12.221564, 1.5105, 16.352164], [10.945281, 1.5105, 22.103633], [9.668998, 1.5105, 27.855102], [15.88576, 0.0, 18.864127], [14.609477, 0.0, 24.615596], [9.541108, 1.5105, 18.6314], [8.264825, 1.5105, 24.382869], [12.671772, 0.0, 15.006618], [11.395489, 0.0, 20.758087], [10.119206, 0.0, 26.509556], [6.803425, 1.5105, 15.239344], [5.527142, 1.5105, 20.990813], [16.463859, 1.5105, 26.742282], [6.851448, 0.0, 18.129895], [5.575165, 0.0, 23.881364], [12.813079, 1.5105, 18.044851], [11.536796, 1.5105, 23.79632], [9.493084, 0.0, 15.740849], [8.216801, 0.0, 21.492318], [6.940518, 0.0, 27.243787], [3.531453, 1.5105, 15.825893], [14.46817, 1.5105, 21.577362], [13.191887, 1.5105, 27.328831]]}, "structure_after_relaxing_A": {"symbols": ["O", "O", "O", "O", "O", "O", "O", "O", "O", "O", "O", "O", "O", "O", "O", "O", "O", "O", "O", "O", "O", "O", "O", "O", "O", "O", "O", "O", "O", "O", "In", "In", "In", "Al", "Al", "Al", "Al", "Al", "Al", "Al", "Ga", "Ga", "Ga", "Ga", "Ga", "Ga", "Al", "Al", "Ga", "Ga", "O", "O", "O", "O", "O", "O", "O", "O", "O", "O", "O", "O", "O", "O", "O", "O", "O", "O", "O", "O", "O", "O", "O", "O", "O", "O", "O", "O", "O", "O", "In", "In", "Al", "Al", "In", "In", "In", "Al", "Al", "Al", "Al", "Al", "Ga", "Ga", "Al", "Al", "Al", "Ga", "Ga", "Ga"], "cell": [[12.213, 0.0, 0.0], [0.0, 3.021, 0.0], [5.6197, 0.0, 28.43831]], "positions": [[1.740316, -0.0, 0.609415], [12.666302, 0.0, 6.255018], [11.267055, -0.0, 11.843294], [8.193165, 1.5105, 0.528191], [6.688655, 1.5105, 6.076135], [5.304488, 1.5105, 11.720774], [5.575599, 0.0, 1.33641], [4.168863, 0.0, 6.984456], [2.848978, -0.0, 12.679577], [11.861963, 1.5105, 1.489523], [10.544686, 1.5105, 7.123633], [9.144887, 1.5105, 12.69045], [9.682419, 0.0, 2.611548], [8.302732, 0.0, 8.218861], [6.9707, 0.0, 13.876081], [3.249235, 1.5105, 2.445008], [1.912344, 1.5105, 8.058509], [12.759742, 1.5105, 13.516921], [1.301836, -0.0, 3.185159], [12.16791, 0.0, 8.814861], [7.549126, 1.5105, 3.350534], [6.186417, 1.5105, 8.95827], [5.00437, 0.0, 4.059214], [3.646282, 0.0, 9.706312], [11.358987, 1.5105, 4.268374], [9.992688, 1.5105, 9.878243], [9.188785, 0.0, 5.036431], [7.803793, -0.0, 10.64806], [2.840918, 1.5105, 4.886369], [13.720019, 1.5105, 10.500074], [7.640059, 0.0, 1.83752], [6.248705, 0.0, 7.420546], [4.94366, 0.0, 13.090734], [1.453494, 1.5105, 1.745845], [12.343302, 1.5105, 7.406453], [10.928227, 1.5105, 12.96912], [3.110474, -0.0, 3.782517], [13.988387, 0.0, 9.405242], [9.510285, 1.5105, 3.952335], [8.124533, 1.5105, 9.572309], [10.884182, -0.0, 1.158547], [9.554391, 0.0, 6.830598], [8.165774, -0.0, 12.448983], [4.547422, 1.5105, 1.136992], [3.173108, 1.5105, 6.680857], [14.111423, 1.5105, 12.262906], [12.262963, 0.0, 4.508423], [10.888376, -0.0, 10.114287], [6.019066, 1.5105, 4.398702], [4.665281, 1.5105, 10.028415], [9.841509, -0.0, 17.512698], [8.56054, 0.0, 23.254643], [4.158304, 1.5105, 17.535218], [15.059686, 1.5105, 23.270049], [13.795578, 0.0, 18.397409], [12.521664, 0.0, 24.130622], [7.727299, 1.5105, 18.367541], [6.448896, 1.5105, 24.12406], [5.723689, 0.0, 19.564892], [16.671027, 0.0, 25.307325], [11.406983, 1.5105, 19.227575], [10.136518, 1.5105, 24.988994], [10.687752, 0.0, 14.361746], [9.34456, 0.0, 20.057321], [8.068093, 0.0, 25.807328], [4.949655, 1.5105, 14.635237], [15.874266, 1.5105, 20.394639], [14.605771, 1.5105, 26.112795], [14.80424, 0.0, 15.521334], [13.485672, 0.0, 21.224804], [12.211538, 0.0, 26.936941], [8.626993, 1.5105, 15.508695], [7.340951, 1.5105, 21.254672], [6.091356, 1.5105, 27.044041], [6.500252, -0.0, 16.388037], [5.231426, 0.0, 22.119039], [16.166837, 0.0, 27.789147], [12.236866, 1.5105, 16.366504], [10.945281, 1.5105, 22.103633], [9.596602, 1.5105, 27.859466], [15.88576, 0.0, 18.864127], [14.600548, 0.0, 24.601451], [9.541108, 1.5105, 18.6314], [8.267165, 1.5105, 24.389113], [12.742632, 0.0, 15.044232], [11.395489, 0.0, 20.758087], [10.113776, -0.0, 26.529131], [6.798592, 1.5105, 15.272246], [5.527142, 1.5105, 20.990813], [16.495714, 1.5105, 26.685402], [6.850577, -0.0, 18.143931], [5.575165, 0.0, 23.881364], [12.816207, 1.5105, 18.056824], [11.536796, 1.5105, 23.79632], [9.515556, 0.0, 15.753604], [8.216801, 0.0, 21.492318], [6.983287, 0.0, 27.277438], [3.575169, 1.5105, 15.84036], [14.46817, 1.5105, 21.577362], [13.194186, 1.5105, 27.285691]]}}, "run_times": ["r²SCAN relaxation of a strained layer in the DFT code, 2 runs (20 atoms): 19 to 25 s each on 16 vCPUs (AMD EPYC).", "r²SCAN bands and permittivity of a strained layer in the DFT code, 2 runs (20 atoms): 90 to 108 s each on 16 vCPUs (AMD EPYC, Intel Xeon).", "r²SCAN, HSE06, dielectric-dependent hybrid and spin–orbit levels of a strained layer in the DFT code, 2 runs (20 atoms): 48 to 78 s each on 16 vCPUs (AMD EPYC).", "r²SCAN relaxation of the superlattice (100 atoms): 97 s on 16 vCPUs (AMD EPYC)."]}